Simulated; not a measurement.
{"formula": "Rb3LaCl6", "space_group": "R-3", "property": "effective masses", "method": {"name": "r²SCAN+rVV10 without spin–orbit coupling or phonons, as the bare bands' conductivity masses, averaged over each edge's carriers at 300 K", "program": "The DFT code and BoltzTraP2 26.3.1"}, "notes": ["A carrier's mass is the harmonic mean over directions.", "The distance to the next band is the least at one k-point, among the states within 0.1 eV of the edge.", "A density-of-states mass gives the effective density of states at 300 K, and can lie under the conductivity mass where a band isn't parabolic.", "Values are capped at 50 mₑ. A heavier mass is only rough, and the interpolation's noise can make it far too light.", "Coordinates of k are in the reciprocal axes of the conventional cell.", "The remaining notes are on the crystal's structure and ground state.", "The gap of a halide in r²SCAN+rVV10 is typically 25 to 35% too narrow, by our tests."], "caution": "Some of these results are doubtful; see the notes after them.", "structure": {"cell": {"a": 8.196, "c": 19}, "sites": [["Rb", "3a", 0, 0, 0], ["Rb", "6c", 0, 0, 0.2746], ["La", "3b", 0, 0, 0.5], ["Cl", "18f", 0.0362, 0.2896, 0.587]], "relaxed_in": "r²SCAN+rVV10", "starting_structure": "a calculated one from the Open Quantum Materials Database"}, "values": {"electron_mass_mₑ": "over 50", "electron_masses_by_direction_mₑ": {"in the ab plane": "over 50", "along c": "over 50"}, "electron_density_of_states_mass_mₑ": 35, "effective_density_of_conduction_states_at_300_K_per_cm3": 5.3e+21, "conduction_bottom_at": "zone-boundary point k = (0.5, 0, 0.5)", "distance_to_the_next_conduction_band_eV": 0.07, "hole_mass_mₑ": 14, "hole_masses_by_direction_mₑ": {"in the ab plane": 12, "along c": 17}, "hole_density_of_states_mass_mₑ": 17, "effective_density_of_valence_states_at_300_K_per_cm3": 1.7e+21, "valence_top_at": "zone-boundary point k = (0.5, 0, 0.5)", "distance_to_the_next_valence_band_eV": 0.0}, "ground_state": {"method": "r²SCAN+rVV10", "program": "dft", "energy_above_hull_meV_per_atom": 68, "magnetic_order": "none"}, "notes_on_the_results": {"notes": ["Electrons, whose edge lies at the zone-boundary point k = (0.5, 0, 0.5): 1600 mₑ in the ab plane and 2200 along c, with a harmonic mean of 1700. Their density-of-states mass, with all bands and valleys, is 35.4 mₑ. At the edge's own wavevector, the next band lies 0.08 eV higher. Among the states within 0.1 eV of the edge, that vertical distance falls to about 0.07 eV.", "HSE06 puts the conduction bottom at Γ, so the electrons' masses may differ from these.", "The remaining notes are on the crystal's structure and ground state.", "Another structure of this formula, one built by analogy with a form of Rb₃SmCl₆, in space group C2/c, lies 33 meV per atom below the crystal."], "on_the_method": {"known_error": "We have no test on bands as narrow as its electrons' and holes', whose masses depend strongly on the functional, and whose real carriers often hop as small polarons."}}, "run_times": {"this_property": ["r²SCAN+rVV10 single point with band energies (10 atoms, 3×3×3 k-mesh, bands at 30 k-points): 11 s on 4 vCPUs (Intel Xeon).", "r²SCAN+rVV10 single point with band energies, 4 runs (10 atoms, 3×3×3 k-mesh): from 7 s (bands at 50 k-points) to 13 s (bands at 320 k-points) on 16 vCPUs, summing to 42 s.", "BoltzTraP2, band interpolation and Boltzmann transport (10 atoms, 18 bands, 260 irreducible k-points): 8 s on 4 vCPUs (AMD EPYC).", "Together these used 12 vCPU-minutes."]}}